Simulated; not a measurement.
{"formula": "(S8)3(AsI3)", "space_group": "R3m", "property": "orbital make-up of the electronic states", "method": {"name": "r²SCAN+rVV10, with Löwdin's projections of the states", "program": "our DFT code", "known_error": "In our tests on 61 crystals, our DFT code and VASP agreed within 0.05 eV on a centre and 1 point on a share nine times in ten, but another choice of orbitals often changes a share by 10 to 60% of itself, and typically moves a centre by 0.1 eV, or by 0.3 for an early metal's d and 0.7 for a metal's p."}, "notes": ["Our DFT code projects the states on free atoms' orbitals, made orthogonal by Löwdin's method, and our own script averages over energy, so counts and shares are approximate.", "A shell's centre is the mean energy of the middle 80% of its filled states, over all its element's atoms, and its marks are the means around their 10% and 90% points. Its count includes its share of the bonds, so a formally empty shell has one too.", "Energies are from the valence-band top, and states are counted down to −17 eV. A shell may have gaps between its marks, so its centre is a mean and needn't be a level. Weight in a distant band can pull a mark far out, and the centre too.", "The shares of the highest filled and the lowest empty state are means over any states that are degenerate with them. Those within 0.3 eV can differ, since a flatter band nearby can outweigh that state.", "The rest of the states lies in shells that aren't named, such as most elements' outer s, or in no orbital, as between the atoms.", "These states are calculated without spin–orbit coupling, which would split I 5p.", "The remaining notes are on the crystal's structure and ground state.", "In a crystal of molecules, the gap in r²SCAN+rVV10 was typically 35 to 45% narrower than by G₀W₀ in our tests."], "values": {"filled_shells": {"As 4s": {"electrons_per_atom": 1.9, "centre_eV": -10.39, "lower_mark_eV": -13.6, "upper_mark_eV": -3.8}, "As 4p": {"electrons_per_atom": 2.8, "centre_eV": null, "lower_mark_eV": null, "upper_mark_eV": -1.2}, "S 3p": {"electrons_per_atom": 4.1, "centre_eV": null, "lower_mark_eV": null, "upper_mark_eV": -0.6}, "I 5p": {"electrons_per_atom": 5.1, "centre_eV": -1.63, "lower_mark_eV": -4.0, "upper_mark_eV": -0.5}}, "shares_within_0.3_eV_of_the_valence_band_top_percent": {"S 3p": 89, "I 5p": 2, "the rest": 9}, "shares_within_0.3_eV_of_the_conduction_band_bottom_percent": {"I 5p": 32, "As 4p": 31, "S 3p": 21, "As 4s": 4, "the rest": 12}, "shares_of_the_highest_filled_state_percent": {"S 3p": 89, "I 5p": 1, "the rest": 10}, "shares_of_the_lowest_empty_state_percent": {"I 5p": 37, "As 4p": 33, "S 3p": 15, "As 4s": 6, "the rest": 10}}, "structure": {"cell": {"a": 24.711, "c": 4.311}, "sites": [["As", "3a", 0, 0, 0.0132], ["S", "9b", 0.0919, 0.9081, 0.0921], ["S", "9b", 0.2018, 0.7982, 0.1401], ["S", "18c", 0.039, 0.2135, 0.3276], ["S", "18c", 0.0391, 0.4236, 0.7894], ["S", "18c", 0.1178, 0.3693, 0.3674], ["I", "9b", 0.2797, 0.7203, 0.3998]], "relaxed_in": "r²SCAN+rVV10", "starting_structure": "a measured one from the Crystallography Open Database"}, "ground_state": {"method": "r²SCAN+rVV10", "program": "our DFT code", "energy_above_hull_meV_per_atom": 0, "magnetic_order": "none"}, "notes_on_the_results": {"notes": ["Part of As 4p lies far down, among the s bands, which pull its lower mark down to −9.6 eV, and can pull its centre too, which comes out at −3.63 eV, so neither is given as a value.", "Part of S 3p lies far down, among the s bands, which pull its lower mark down to −9.2 eV, and can pull its centre too, which comes out at −3.32 eV, so neither is given as a value."]}, "run_times": {"this_property": ["Our DFT code, r²SCAN+rVV10 single point with density of states (28 atoms, 6×6×6 k-mesh, 13×13×13 k-mesh for the density of states): 4.3 min on 16 vCPUs (AMD EPYC)."]}}